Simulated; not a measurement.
{"formula": "CaAg2Al", "space_group": "R-3m", "property": "orbital make-up of the electronic states", "method": {"name": "r²SCAN, with Löwdin's projections of the states", "program": "our DFT code", "known_error": "In our tests on 61 crystals, our DFT code and VASP agreed within 0.05 eV on a centre and 1 point on a share nine times in ten, but another choice of orbitals often changes a share by 10 to 60% of itself, and typically moves a centre by 0.1 eV, or by 0.3 for an early metal's d and 0.7 for a metal's p."}, "notes": ["Our DFT code projects the states on free atoms' orbitals, made orthogonal by Löwdin's method, and our own script averages over energy, so counts and shares are approximate.", "A shell's centre is the mean energy of the middle 80% of its filled states, over all its element's atoms, and its marks are the means around their 10% and 90% points. Its count includes its share of the bonds, so a formally empty shell has one too.", "Energies are from the Fermi level, and states are counted down to −12 eV, or −17 for Al 3p. A shell may have gaps between its marks, so its centre is a mean and needn't be a level. Weight in a distant band can pull a mark far out, and the centre too.", "Densities of states are of both spins, and are converged to about 5%, except beside narrow peaks and in dips. Those at the Fermi level are averaged over about 0.1 eV, so beside a steep edge they take in its tail.", "The rest of the states lies in shells that aren't named, such as most elements' outer s, or in no orbital, as between the atoms. Most metals' empty p shells aren't projected on, so their neighbours' counts and shares take in part of that weight.", "The empty d shell of Ca is projected on for the shares, and not for the counts.", "The d shell of Ca is wide enough to take in part of the neighbours' states, so its weight at the Fermi level can be too high."], "values": {"filled_shells": {"Ag 4d": {"electrons_per_atom": 9.8, "centre_eV": -5.39, "lower_mark_eV": -6.3, "upper_mark_eV": -4.5}, "Al 3p": {"electrons_per_atom": 3.0, "centre_eV": -2.34, "lower_mark_eV": -6.1, "upper_mark_eV": -0.3}}, "states_at_the_fermi_level_per_eV_per_atom": 0.39, "mean_states_per_eV_per_atom_in_ranges_from_the_fermi_level": {"−1.5 to 0 eV": 0.4, "−0.3 to 0 eV": 0.39, "0 to 0.3 eV": 0.4, "0 to 1.5 eV": 0.42}, "shares_at_the_fermi_level_percent": {"Al 3p": 47, "Ca 3d": 21, "Ag 4d": 7, "the rest": 25}, "states_at_the_fermi_level_per_eV_per_atom_of_its_element": {"Ca 3d": 0.33, "Ag 4d": 0.054, "Al 3p": 0.72}}, "structure": {"cell": {"a": 4.552, "c": 14.798}, "sites": [["Ca", "3a", 0, 0, 0], ["Ag", "6c", 0, 0, 0.2046], ["Al", "3b", 0, 0, 0.5]], "relaxed_in": "r²SCAN", "starting_structure": "a calculated one from the Alexandria database"}, "ground_state": {"method": "r²SCAN", "program": "our DFT code", "energy_above_hull_meV_per_atom": 51, "magnetic_order": "none"}, "notes_on_the_results": {"notes": ["Within 1.5 eV of the Fermi level the density of states, per eV and atom and averaged over about 0.1 eV, is highest (0.56) at the upper end of that range. Within 1.5 eV of the Fermi level it is lowest (0.29) at +0.55 eV.", "The remaining notes are on the crystal's structure and ground state.", "Another structure of this formula, one from Alexandria in space group Pnma, lies 45 meV per atom below the crystal."]}, "run_times": {"this_property": ["Our DFT code, r²SCAN single point with density of states, 2 runs (4 atoms, 9×9×9 k-mesh, 17×17×17 k-mesh for the density of states): 26 s each on 4 vCPUs (Intel Xeon).", "Of these, the runs added for the analysis of the shells (methods run: r²SCAN) used 1.7 vCPU-minutes.", "Of these, the runs added for the analysis of the Fermi level (methods run: r²SCAN) used 1.7 vCPU-minutes.", "A calculation may also rest on runs that weren't added for it."]}}